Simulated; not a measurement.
{"formula": "USb", "space_group": "Pm-3m", "property": "Raman spectrum", "method": {"name": "harmonic modes at Γ, from force constants by displacements in r²SCAN+rVV10", "program": "The DFT code, with our own scripts for the modes and their symmetries", "known_error": "In our tests on 8 metals, half of 23 measured Raman lines were met within 2.1%, but three were 13 to 15% off."}, "notes": ["Scattering by magnons is left out.", "The k-points can move a metal's low modes far: in our tests a denser mesh raised one by half in one metal, and made a large imaginary one real in another.", "The vibrations are calculated without spin–orbit coupling, which can shift them with such heavy atoms.", "The remaining notes are on the crystal's structure and ground state.", "A partly filled 5f shell has several states in r²SCAN, and a calculation can end in one that is up to 0.1 eV per atom above the lowest, with another gap and another ranking of the magnetic orders. In our tests, r²SCAN's volumes for metals with moments on uranium ran from 4% too small to 7% too large.", "DFT can miss strong correlation in the 5f bands of uranium, so the real states at the Fermi level may be quite different.", "r²SCAN+rVV10 can give a metal moments that are too large, or that the real one lacks, and can choose the wrong order."], "caution": "The crystal's structure or ground state is in some doubt; see the notes after the results.", "structure": {"cell": {"a": 3.738}, "sites": [["U", "1a", 0, 0, 0], ["Sb", "1b", 0.5, 0.5, 0.5]], "relaxed_in": "r²SCAN+rVV10", "starting_structure": "a calculated one from the Materials Project"}, "values": {"lines_allowed_by_symmetry": 0, "strongest_line_cm-1": null, "strongest_line_percent_of_area": null, "strongest_line_efficiency_1e-9_per_cm_per_sr": 0, "total_efficiency_1e-9_per_cm_per_sr": 0, "lines": [], "optical_modes_by_where_symmetry_allows_them": {"infrared": "T1u"}}, "ground_state": {"method": "r²SCAN+rVV10", "program": "dft", "energy_above_hull_meV_per_atom": null, "magnetic_order": "ferromagnetic"}, "notes_on_the_results": {"notes": ["There is no first-order Raman line. Weaker scattering by pairs of phonons isn't calculated.", "A separate calculation of its harmonic spectrum, by frozen waves, found no imaginary mode at its own wavevectors.", "The remaining notes are on the crystal's structure and ground state.", "The ground state's moments on uranium are the spins alone, without the orbital moments that spin–orbit coupling brings. The real moments on uranium, and their order, may be quite different, and in many such metals they vanish."]}, "run_times": {"this_property": ["r²SCAN+rVV10 finite-difference Γ-point phonons with their ground state (2 atoms, 4,000 k-points, spin-polarised): 47 s on 16 vCPUs (Intel Xeon)."]}}